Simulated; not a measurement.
{"formula": "V2O3", "space_group": "Iba2", "property": "surface energy and band edges", "of": {"face": "(1 1 0)", "terminations": ["O, with VO at 0.11 Å beneath it as cut", "V, with 3 O at 0.12 Å beneath it as cut"]}, "method": {"name": "r²SCAN+U (U = 1 eV on V) on a slab, with HSE06 for the band edges that are marked so", "program": "dft", "known_error": "Magnets with a gap are untested, and on ten faces of other crystals ionisation energies were on average 0.8 eV too low in r²SCAN and 0.4 eV off in HSE06, and up to 1.7 and 1.1 too low. No slab in those tests had a U."}, "notes": ["The slab was started in the crystal's magnetic order, and no other was tried at the face.", "The moments are sizes, for each element's outermost atoms, however deep those lie. Each is within a sphere whose radius is about 0.4 of its atom's shortest bond, so a change in that bond at the face changes the value by that alone.", "The cut breaks 19.3 V–O (1.97 to 2.12 Å) bonds per nm², for the two new faces together.", "The slab's two sides differ, so its energy and stress are their means, and any pair of numbers is in the order of the terminations.", "The slab is bare and stoichiometric. A learned potential (PET-OMat) chose its cut and starting positions, from which r²SCAN+U relaxed it, with its middle held. A reconstruction may have been missed.", "The remaining notes are on the crystal's structure and ground state.", "The crystal's structure is within 0.1 Å of space group Ibca.", "In our tests on oxides, the gap in r²SCAN with a U missed measured ones by 0.5 eV on average, and was about as often too wide as too narrow.", "r²SCAN+U can choose the wrong magnetic order, or give one to a crystal that really has none.", "With a U, an order of the d orbitals can distort a crystal far more than it really does."], "caution": "Some of these results are doubtful; see the notes after them.", "values": {"mean_surface_energy_J_per_m2": 1.44, "ionisation_energy_eV": [4.3, 4.39], "electron_affinity_eV": [3.38, 3.47], "ionisation_energy_hse06_eV": [5.08, 5.19], "electron_affinity_hse06_eV": [2.75, 2.86], "mean_tensile_surface_stress_averaged_over_directions_N_per_m": 1.3, "outer_atoms_move_out_from_slab_middle_A": [{"O": -0.06}, {"V": -0.29}], "moment_within_spheres_of_topmost_atoms_μB": [{"V": 1.43}, {"V": 1.37}], "their_moment_within_spheres_in_the_crystal_μB": [{"V": 1.52}, {"V": 1.51}]}, "structure": {"cell": {"a": 9.404, "b": 9.488, "c": 9.328}, "sites": [["V", "4a", 0, 0, 0], ["V", "4b", 0, 0.5, 0.0611], ["V", "8c", 0.0017, 0.2492, 0.2802], ["V", "8c", 0.2168, 0.2499, 0.0297], ["V", "8c", 0.2489, 0.4688, 0.7807], ["O", "8c", 0.0931, 0.3915, 0.9057], ["O", "8c", 0.0944, 0.1076, 0.154], ["O", "8c", 0.1318, 0.3501, 0.6345], ["O", "8c", 0.1328, 0.1482, 0.4271], ["O", "8c", 0.1401, 0.1211, 0.8761], ["O", "8c", 0.1408, 0.3791, 0.1835]], "relaxed_in": "r²SCAN+U (U = 1 eV on V)", "starting_structure": "a calculated one from the Materials Project", "slab": {"atoms": 120, "thickness_A": 20.0, "surface_cell": {"a": 8.15, "b": 8.15, "gamma": 110.2}}}, "ground_state": {"method": "r²SCAN+U", "program": "dft", "energy_above_hull_meV_per_atom": 0, "magnetic_order": "antiferromagnetic", "kind_of_order_is_decided_in_this_method": false}, "notes_on_the_results": {"notes": ["In HSE06 the crystal and the slab may have their open shells in different states, so its band edges are less sure.", "In the slab's middle, the orbitals that have a U started from the crystal's own filling. Near its faces they went on from a thinner slab's, which had started from that too. The free atoms were slightly shaken. Some or all of the outer V ions ended in another filling than the crystal's. The outer ions' other fillings weren't searched, and one may lie lower.", "The remaining notes are on the crystal's structure and ground state.", "The crystal's relaxation began in space group Ia-3 with 40 atoms in the primitive cell, and didn't keep that symmetry.", "The magnetic order is undecided, since the lowest states are too close to rank with confidence."]}, "run_times": {"this_property": ["The learned potential PET-OMat, first guess at the structure, which DFT may not use (40 atoms): 11 s on 4 vCPUs (Intel Xeon).", "The learned potential PET-OMat, screening and relaxations of candidate slabs, 4 runs: from 72 s (at most 96 atoms, 1 face) to 6.3 min (at most 200 atoms, 10 faces) on 16 vCPUs (Intel Xeon), summing to 11 min.", "r²SCAN+U relaxation in a fixed cell, 10 runs (spin-polarised): from 2.8 min (40 atoms, 96 k-points, 6 steps) to 24 min (120 atoms, 9 k-points, cell with vacuum, 10 steps) on 16 vCPUs, summing to 1.9 h.", "r²SCAN+U relaxation in a fixed cell (240 atoms, 4 k-points, spin-polarised, cell with vacuum, 6 steps): 26 min on 32 vCPUs (Intel Xeon).", "r²SCAN+U single point, 16 runs (spin-polarised): from 52 s (80 atoms, 4 k-points, cell with vacuum) to 28 min (120 atoms, 16 k-points, cell with vacuum) on 16 vCPUs, summing to 1.9 h.", "r²SCAN+U single point (240 atoms, 9 k-points, spin-polarised, cell with vacuum): 9.5 min on 32 vCPUs (Intel Xeon).", "r²SCAN+U single point with band energies (240 atoms, 9 k-points, bands at 14 k-points, spin-polarised, cell with vacuum): 25 min on 32 vCPUs (Intel Xeon).", "r²SCAN+U single point with band energies, 5 runs (spin-polarised): from 16 s (40 atoms, 3×3×3 k-mesh, bands at 1 k-point) to 14 min (120 atoms, 16 k-points, bands at 20 k-points, cell with vacuum) on 16 vCPUs, summing to 40 min.", "HSE06 single point with band energies (40 atoms, 3×3×3 k-mesh, bands at 3 k-points, spin-polarised): 2.7 min on 32 vCPUs (AMD EPYC).", "HSE06 single point, with its SCF unconverged, 3 runs (80 atoms, 4 k-points, spin-polarised, cell with vacuum): 8.3 to 12 min each on 32 vCPUs, summing to 31 min.", "HSE06 single point, 3 runs (80 atoms, 4 k-points, spin-polarised, cell with vacuum): 2.8 to 6.2 h each on 32 vCPUs (Intel Xeon), summing to 15 h.", "Together these used 609 vCPU-hours.", "These runs were for 4 cuts of its faces together."]}}